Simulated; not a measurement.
{"formula": "BiFeO3", "space_group": "Pnma", "property": "band gap and magnetic moments under pressure", "method": {"name": "r²SCAN+U (U = 2.5 eV on Fe), from cells of slightly less and more volume with the shape and atoms relaxed, at 0 K", "program": "dft", "known_error": "In our tests of r²SCAN on nine mostly stiff crystals without moments, the gap's dE/d ln V was on average 1.0 eV from the measured one and its dE/dP 7 meV per GPa, though a soft crystal's error per GPa can be many times that, and those tests say nothing of a magnet's slopes."}, "notes": ["The slopes leave out spin–orbit coupling, which can change them.", "The remaining notes are on the crystal's structure and ground state.", "A real form can lie above another if it is made at high pressure or temperature. DFT can also misrank two forms, as r²SCAN puts rutile above anatase, and hcp Co above bcc.", "In our tests on oxides, the gap in r²SCAN with a U missed measured ones by 0.5 eV on average, and was about as often too wide as too narrow.", "With spin–orbit coupling a gap in r²SCAN+U is usually too narrow, so it needn't be nearer the real one than the gap without.", "r²SCAN+U can choose the wrong magnetic order, or give one to a crystal that really has none."], "caution": "Some of these results are doubtful; see the notes after them.", "structure": {"cell": {"a": 5.664, "b": 7.81, "c": 5.436}, "sites": [["Bi", "4c", 0.0484, 0.25, 0.4916], ["Fe", "4a", 0, 0, 0], ["O", "4c", 0.4719, 0.25, 0.5961], ["O", "8d", 0.1989, 0.5461, 0.6945]], "relaxed_in": "r²SCAN+U (U = 2.5 eV on Fe)", "starting_structure": "a calculated one from the Materials Project"}, "values": {"gap_slope_with_pressure_meV_per_GPa": 1.8, "gap_slope_with_log_volume_eV": -0.33, "least_direct_gap_slope_with_log_volume_eV": -0.35, "log_moment_slope_with_log_volume": 0.11, "hydrostatic_bulk_modulus_GPa": 181}, "measured": ["Measured on BiFeO3 (R3c): bulk modulus 100 GPa (powder, synchrotron XRD in a diamond anvil cell at room temperature).", "Measured on BiFeO3 (rhombohedral, R3c): pressure slope of the gap -58 meV/GPa (single crystal, below 3.4 GPa, optical absorption under pressure).", "Measured on BiFeO3 (phase not stated): pressure slope of the gap -58 meV/GPa (bulk, low pressure, below about 3.4 GPa)."], "ground_state": {"method": "r²SCAN+U", "program": "dft", "energy_above_hull_meV_per_atom": 23, "band_gap_eV": 2.21, "band_gap_with_spin_orbit_eV": 2.06, "magnetic_order": "antiferromagnetic"}, "notes_on_the_results": {"notes": ["With 2% less and more volume (steps of 0.02 in ln V), and the shape and atoms relaxed, in the same magnetic order, the pressure changes by +3.78 and −3.45 GPa, which is a bulk modulus of 181 GPa. Each 1% of volume changes a by 0.35%, b by 0.34% and c by 0.31%.", "The r²SCAN+U gap changes by +5 meV when squeezed and by −8 meV when stretched, so dE/d ln V is −0.33 eV and dE/dP is 1.8 meV per GPa.", "The least direct gap changes by +6 meV when squeezed and by −9 meV when stretched, so its dE/d ln V is −0.35 eV and its dE/dP is 2.0 meV per GPa.", "The integral of the spin density's size, which is 0.88 μB per atom, changes by −0.22% when squeezed and by +0.21% when stretched, so d ln m/d ln V is 0.11.", "A slope of under 1 eV in the volume is within the method's error, so even its sign is unsure.", "The remaining notes are on the crystal's structure and ground state.", "Another structure of this formula, a measured one (COD 2102909) in space group R3c, lies 19 meV per atom below the crystal."]}, "run_times": {"this_property": ["r²SCAN+U relaxation in a fixed cell, 6 runs (20 atoms, 180 k-points, spin-polarised): from 22 s (1 step) to 48 s (5 steps) on 16 vCPUs (AMD EPYC), summing to 3.5 min.", "r²SCAN+U single point with band energies, 3 runs (20 atoms, 180 k-points, spin-polarised): from 20 s (bands at 64 k-points) to 23 s (bands at 80 k-points) on 16 vCPUs (AMD EPYC), summing to 65 s.", "Together these used 74 vCPU-minutes."]}}